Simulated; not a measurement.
{"formula": "BiHg4Se2Cl5", "space_group": "P2_1/c", "property": "effective masses", "method": {"name": "r²SCAN+rVV10 without spin–orbit coupling or phonons, as the bare bands' conductivity masses, averaged over each edge's carriers at 300 K", "program": "The DFT code and BoltzTraP2 26.3.1", "known_error": "Without spin–orbit coupling, masses in compounds of Tl, Pb, Bi, Po or At can be far off, and in our tests on two lead chalcogenides were about four times the measured ones or more."}, "notes": ["A carrier's mass is the harmonic mean over directions.", "The distance to the next band is the least at one k-point, among the states within 0.1 eV of the edge.", "Spin–orbit coupling on its heavy atoms can change the masses markedly.", "Coordinates of k are in the reciprocal axes of the conventional cell.", "The remaining notes are on the crystal's structure and ground state.", "Without spin–orbit coupling, the gap in r²SCAN+rVV10 of a compound of Pb, Bi or Po can be far wider than the real one, as it is in PbTe and Bi₂Te₃.", "With spin–orbit coupling a gap in r²SCAN+rVV10 is usually too narrow, so it needn't be nearer the real one than the gap without."], "caution": "Some of these results are doubtful; see the notes after them.", "values": {"electron_mass_mₑ": 0.47, "electron_masses_by_direction_mₑ": {"along c": 0.24, "along b": 0.64, "normal to the bc plane": 1.9}, "electron_density_of_states_mass_mₑ": 0.64, "effective_density_of_conduction_states_at_300_K_per_cm3": 1.3e+19, "conduction_bottom_at": "zone-boundary point k = (0.5, 0, 0)", "distance_to_the_next_conduction_band_eV": 0.22, "hole_mass_mₑ": 1.4, "hole_masses_by_direction_mₑ": {"at 9° from the normal to the bc plane": 0.69, "at 9° from c": 2.9, "along b": 3.0}, "hole_density_of_states_mass_mₑ": 2.0, "effective_density_of_valence_states_at_300_K_per_cm3": 7.3e+19, "valence_top_at": "Γ", "distance_to_the_next_valence_band_eV": 0.04}, "structure": {"cell": {"a": 9.501, "b": 10.286, "c": 16.526, "beta": 121.13}, "sites": [["Bi", "4e", 0.0163, -0.0001, 0.2621], ["Hg", "4e", 0.1414, 0.2493, 0.5471], ["Hg", "4e", 0.1753, 0.7508, 0.0517], ["Hg", "4e", 0.4742, 0.2378, 0.4866], ["Hg", "4e", 0.4908, 0.0083, 0.1475], ["Se", "4e", 0.458, 0.2514, 0.132], ["Se", "4e", 0.4924, 0.7364, 0.6525], ["Cl", "4e", 0.073, 0.2495, 0.3075], ["Cl", "4e", 0.1933, 0.5021, 0.1689], ["Cl", "4e", 0.2088, 0.006, 0.1893], ["Cl", "4e", 0.2431, 0.5485, 0.4133], ["Cl", "4e", 0.2678, 0.529, 0.9435]], "relaxed_in": "r²SCAN+rVV10", "starting_structure": "a calculated one from the Materials Project"}, "ground_state": {"method": "r²SCAN+rVV10", "program": "dft", "energy_above_hull_meV_per_atom": 0, "magnetic_order": "none"}, "notes_on_the_results": {"notes": ["With spin–orbit coupling the valence top is at a point near k = (0, 0.17, 0), so the holes' masses may differ from these.", "The remaining notes are on the crystal's structure and ground state.", "The ground state's band edges weren't searched for again with spin–orbit coupling, so its gap with that may be too wide."]}, "run_times": {"this_property": ["r²SCAN+rVV10 single point with band energies, 7 runs (48 atoms, 8 k-points): from 12 s (bands at 1 k-point) to 5.8 min (bands at 320 k-points) on 16 vCPUs (AMD EPYC), summing to 20 min.", "BoltzTraP2, band interpolation and Boltzmann transport (48 atoms, 12 bands, 616 irreducible k-points): 10 s on 4 vCPUs (AMD EPYC).", "Together these used 5.3 vCPU-hours."]}}